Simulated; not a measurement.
{"formula": "Zr3AuC2", "space_group": "P6_3/mmc", "property": "plasma frequency and Fermi velocity", "method": {"name": "r²SCAN", "program": "The DFT code and BoltzTraP2 26.3.1", "known_error": "In our tests on 28 metals, its plasma frequencies missed the measured ones by 13% in the median and were mostly too high, most of all in the magnets Fe and FeSn, at 1.7 and 2.6 times the measured."}, "notes": ["BoltzTraP2 interpolated the bands from 588 irreducible k-points. The sums over the Fermi surface are at 300 K, without spin–orbit coupling. The plasma frequency is Drude's, unscreened. All electrons are taken to have one mean free path λ, which isn't calculated. Correlations that make electrons heavier are left out.", "These are the figures of the magnetic order that is given, and can change much with that order."], "caution": "The crystal's structure or ground state is in some doubt; see the notes after the results.", "values": {"plasma_frequency_eV": 3.48, "rms_fermi_velocity_1e5_m_per_s": 3.84, "resistivity_times_mean_free_path_1e-16_ohm_m2": 17.9, "lowest_plasma_frequency_eV": 2.37, "highest_plasma_frequency_eV": 3.92, "resistivity_times_mean_free_path_along_best_axis_1e-16_ohm_m2": 14.9, "resistivity_times_mean_free_path_along_worst_axis_1e-16_ohm_m2": 30.5, "spin_polarisation_of_current_percent": 8}, "structure": {"cell": {"a": 3.357, "c": 19.318}, "sites": [["Zr", "2a", 0, 0, 0], ["Zr", "4f", "1/3", "2/3", 0.135], ["Au", "2b", 0, 0, 0.25], ["C", "4f", "1/3", "2/3", 0.5729]], "relaxed_in": "r²SCAN", "starting_structure": "a calculated one from the Open Quantum Materials Database"}, "ground_state": {"method": "r²SCAN", "program": "dft", "energy_above_hull_meV_per_atom": 19, "magnetic_order": "ferromagnetic", "kind_of_order_is_decided_in_this_method": false}, "notes_on_the_results": {"notes": ["The plasma frequency is 3.92 eV in the ab plane and 2.37 along c, with a root mean square of 3.48.", "The resistivity times λ is 14.9 × 10⁻¹⁶ Ω m² in the ab plane and 30.5 along c, with a harmonic mean of 17.9.", "The mean plasma frequency is 2.56 eV for the majority spin and 2.36 eV for the minority spin, which add in squares. In these sums the two spins have 0.19 and 0.30 states per eV and atom, with root-mean-square velocities of 4.55 and 3.32 × 10⁵ m/s. With one relaxation time, the current's spin polarisation is 8%, in favour of the majority spin.", "The remaining notes are on the crystal's structure and ground state.", "The magnetic order is undecided, since the lowest states are too close to rank with confidence. DFT often gives a metal weak moments that the real one lacks, so this one's may not be real."]}, "run_times": {"this_property": ["r²SCAN single point with band energies, 7 runs (12 atoms, 675 k-points, spin-polarised): from 16 s (bands at 132 k-points) to 40 s (bands at 320 k-points) on 16 vCPUs (AMD EPYC), summing to 3.4 min.", "BoltzTraP2, band interpolation and Boltzmann transport, 4 runs (12 atoms, 12 bands): from 4 s (48 irreducible k-points) to 9 s (588 irreducible k-points) on 4 vCPUs (AMD EPYC), summing to 25 s.", "Together these used 56 vCPU-minutes."]}}